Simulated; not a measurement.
{"formula": "C10H9N3O2", "space_group": "P2_1", "property": "electric field gradients and quadrupole couplings", "method": {"name": "r²SCAN+rVV10", "program": "dft", "known_error": "In our tests on 74 crystals, 83 quadrupole couplings of various elements lay typically 10% from the measured ones, and within 25% four times in five, though small ones can be far off."}, "notes": ["The gradients are for atoms at rest. Vzz is the tensor's principal value of largest size. A coupling is the size of eQVzz/h, for the isotope's tabulated quadrupole moment Q (Stone, IAEA, INDC(NDS)-0833, 2021). A site's number counts its element's sites in the structure's order.", "Our tests had no ²H, and no ¹⁴N in a molecule. Where water or a CH₃, NH₃ or NH₄ group turns, a measured coupling is an average, and can be far smaller.", "The remaining notes are on the crystal's structure and ground state.", "In a crystal of molecules, the gap in r²SCAN+rVV10 was typically 35 to 45% narrower than by G₀W₀ in our tests."], "caution": "Some of these results are doubtful; see the notes after them.", "structure": {"cell": {"a": 4.134, "b": 18.96, "c": 5.732, "beta": 95.37}, "sites": [["C", "2a", -0.0317, 0.0015, 0.4916], ["C", "2a", 0.0993, 0.3229, 0.7328], ["C", "2a", 0.0598, 0.1128, 0.1873], ["C", "2a", 0.1333, 0.5558, 0.8882], ["C", "2a", 0.0978, 0.8117, 0.942], ["C", "2a", 0.1801, 0.5, 0.7372], ["C", "2a", 0.1623, 0.0582, 0.5669], ["C", "2a", 0.2089, 0.1142, 0.4156], ["C", "2a", 0.3895, 0.4381, 0.818], ["C", "2a", 0.4133, 0.1757, 0.4938], ["H", "2a", 0.0702, 0.4587, 0.388], ["H", "2a", 0.0982, 0.1564, 0.0707], ["H", "2a", 0.1738, 0.3152, 0.5587], ["H", "2a", 0.2503, 0.5555, 0.0654], ["H", "2a", 0.2319, 0.7901, 0.8055], ["H", "2a", 0.274, 0.0602, 0.7451], ["H", "2a", 0.305, 0.7131, 0.2481], ["H", "2a", 0.548, 0.4506, 0.9751], ["H", "2a", 0.5399, 0.4216, 0.681], ["O", "2a", 0.4428, 0.6693, 0.2917], ["O", "2a", 0.4416, 0.2277, 0.3703], ["N", "2a", 0.0718, 0.3708, 0.0816], ["N", "2a", 0.0887, 0.7805, 0.1544], ["N", "2a", 0.1972, 0.3768, 0.8723]], "relaxed_in": "r²SCAN+rVV10", "starting_structure": "a measured one from the Crystallography Open Database"}, "values": {"sites": {"C1": {"Vzz_1e21_V_per_m2": 2.94, "asymmetry": 0.07}, "C2": {"Vzz_1e21_V_per_m2": -2.34, "asymmetry": 0.29}, "C3": {"Vzz_1e21_V_per_m2": 3.56, "asymmetry": 0.08}, "C4": {"Vzz_1e21_V_per_m2": 2.97, "asymmetry": 0.1}, "C5": {"Vzz_1e21_V_per_m2": -2.55, "asymmetry": 0.56}, "C6": {"Vzz_1e21_V_per_m2": 2.65, "asymmetry": 0.62}, "C7": {"Vzz_1e21_V_per_m2": 3.34, "asymmetry": 0.08}, "C8": {"Vzz_1e21_V_per_m2": 2.33, "asymmetry": 0.58}, "C9": {"Vzz_1e21_V_per_m2": 3.57, "asymmetry": 0.32}, "C10": {"Vzz_1e21_V_per_m2": 3.6, "asymmetry": 0.8}, "H1": {"Vzz_1e21_V_per_m2": 2.68, "asymmetry": 0.07, "isotope": "2H", "quadrupole_coupling_size_MHz": 0.185, "highest_NQR_line_MHz": 0.142}, "H2": {"Vzz_1e21_V_per_m2": 2.82, "asymmetry": 0.04, "isotope": "2H", "quadrupole_coupling_size_MHz": 0.195, "highest_NQR_line_MHz": 0.148}, "H3": {"Vzz_1e21_V_per_m2": 2.76, "asymmetry": 0.1, "isotope": "2H", "quadrupole_coupling_size_MHz": 0.19, "highest_NQR_line_MHz": 0.148}, "H4": {"Vzz_1e21_V_per_m2": 2.87, "asymmetry": 0.06, "isotope": "2H", "quadrupole_coupling_size_MHz": 0.198, "highest_NQR_line_MHz": 0.151}, "H5": {"Vzz_1e21_V_per_m2": 2.69, "asymmetry": 0.09, "isotope": "2H", "quadrupole_coupling_size_MHz": 0.186, "highest_NQR_line_MHz": 0.143}, "H6": {"Vzz_1e21_V_per_m2": 2.9, "asymmetry": 0.04, "isotope": "2H", "quadrupole_coupling_size_MHz": 0.2, "highest_NQR_line_MHz": 0.152}, "H7": {"Vzz_1e21_V_per_m2": 1.95, "asymmetry": 0.15, "isotope": "2H", "quadrupole_coupling_size_MHz": 0.135, "highest_NQR_line_MHz": 0.106}, "H8": {"Vzz_1e21_V_per_m2": 2.71, "asymmetry": 0.06, "isotope": "2H", "quadrupole_coupling_size_MHz": 0.187, "highest_NQR_line_MHz": 0.143}, "H9": {"Vzz_1e21_V_per_m2": 2.69, "asymmetry": 0.05, "isotope": "2H", "quadrupole_coupling_size_MHz": 0.186, "highest_NQR_line_MHz": 0.142}, "O1": {"Vzz_1e21_V_per_m2": 12.2, "asymmetry": 0.12, "isotope": "17O", "quadrupole_coupling_size_MHz": 7.54, "highest_NQR_line_MHz": 2.25}, "O2": {"Vzz_1e21_V_per_m2": -14.7, "asymmetry": 0.13, "isotope": "17O", "quadrupole_coupling_size_MHz": 9.08, "highest_NQR_line_MHz": 2.71}, "N1": {"Vzz_1e21_V_per_m2": -8.77, "asymmetry": 0.84, "Vzz_axis": "at 33° to its shortest bond (to C)", "isotope": "14N", "quadrupole_coupling_size_MHz": 4.33, "highest_NQR_line_MHz": 4.16}, "N2": {"Vzz_1e21_V_per_m2": -6.52, "asymmetry": 0.23, "Vzz_axis": "at 52° to its shortest bond (to C)", "isotope": "14N", "quadrupole_coupling_size_MHz": 3.22, "highest_NQR_line_MHz": 2.6}, "N3": {"Vzz_1e21_V_per_m2": -5.96, "asymmetry": 0.6, "Vzz_axis": "at 88° to its shortest bond (to C)", "isotope": "14N", "quadrupole_coupling_size_MHz": 2.95, "highest_NQR_line_MHz": 2.65}}}, "ground_state": {"method": "r²SCAN+rVV10", "program": "dft", "energy_above_hull_meV_per_atom": 220, "magnetic_order": "none"}, "notes_on_the_results": {"notes": ["By Löwdin's projections, N1's p orbital along the axis of Vzz holds 1.54 electrons, and the two across it 1.12 each on average; N2's p orbital along the axis of Vzz holds 1.52 electrons, and the two across it 1.20 each on average; N3's p orbital along the axis of Vzz holds 1.45 electrons, and the two across it 1.14 each on average. These counts move charge from anions to cations, so they compare only between sites with like neighbours, and to about 0.03 electron. In our tests such counts followed large changes of a gradient, but not always those of about 10%.", "Where the asymmetry is near 1, Vzz's sign and axis say little.", "The remaining notes are on the crystal's structure and ground state.", "Its volume ends 6% smaller than in the measured structure from which it began. The calculation leaves out thermal and zero-point expansion."]}, "run_times": {"this_property": ["r²SCAN+rVV10 single point with electric field gradients (48 atoms, 108 k-points): 20 s on 16 vCPUs (AMD EPYC).", "r²SCAN+rVV10 single point (48 atoms, 108 k-points): 71 s on 16 vCPUs (Intel Xeon).", "Together these used 24 vCPU-minutes."]}}